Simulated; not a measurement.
{"formula": "PbZrO3", "space_group": "Pm-3m", "property": "core-level binding energy in X-ray photoemission", "of": {"line": "O 1s"}, "method": {"name": "HSE06 without the valence electrons' spin–orbit coupling, with a core electron taken out of one atom in a supercell of 40 atoms, and the valence electrons relaxed (ΔSCF)", "program": "dft", "known_error": "In our tests without moments, this calculation in HSE06 missed 25 measured lines of B to Ti by 0.45 eV on average, mostly on the low side."}, "notes": ["The hole leaves the supercell charged. The DFT code adds 0.40 eV for its periodic images, with the electrons' permittivity of 6.2 that it gives in r²SCAN.", "Counted from the valence band's top, an energy tells as much of that top as of the atom's charge, and a spectrum that is counted from the Fermi level would lie higher.", "The energies are the calculation's own, with no measured line to set their scale. In the supercell, the DFT code's search for a lower state of the electrons was off. Satellites, vibrations and surfaces are left out.", "The remaining notes are on the crystal's structure and ground state.", "The gap in r²SCAN is typically 20 to 30% too narrow, by our tests.", "With spin–orbit coupling a gap in r²SCAN is usually too narrow, so it needn't be nearer the real one than the gap without."], "caution": "The crystal's structure or ground state is in some doubt; see the notes after the results.", "values": {"binding_energy_from_the_valence_band_top_eV": 526.09, "counted_from": "the valence band's top"}, "structure": {"cell": {"a": 4.16}, "sites": [["Pb", "1a", 0, 0, 0], ["Zr", "1b", 0.5, 0.5, 0.5], ["O", "3c", 0, 0.5, 0.5]], "relaxed_in": "r²SCAN", "starting_structure": "a calculated one from the Materials Project"}, "ground_state": {"method": "r²SCAN", "program": "dft", "energy_above_hull_meV_per_atom": 92, "magnetic_order": "none"}, "notes_on_the_results": {"notes": ["The same calculation in plain r²SCAN gives 527.30 eV. Part of that difference is the core's own, and alike in all of the element's crystals.", "The remaining notes are on the crystal's structure and ground state.", "Another structure of this formula, a measured one (COD 2003071) in space group Pbam, lies 58 meV per atom below the crystal."]}, "run_times": {"this_property": ["HSE06 single point (5 atoms, 4×4×4 k-mesh): 8 s on 16 vCPUs (AMD EPYC).", "r²SCAN DFPT permittivity and Born charges with their ground state (5 atoms, 256 k-points, further k-points of its own for the field's response): 10 s on 4 vCPUs (AMD EPYC).", "pydefect, image-charge correction: 1 s on 4 vCPUs (Intel Xeon).", "HSE06 ΔSCF core-level binding energy from a ground state and a spin-polarised core-hole run (40 atoms, 2×2×2 k-mesh): 6.8 min on 16 vCPUs (AMD EPYC).", "r²SCAN single point (5 atoms, 4×4×4 k-mesh): 5 s on 4 vCPUs (AMD EPYC).", "r²SCAN ΔSCF core-level binding energy from a ground state and a spin-polarised core-hole run (40 atoms, 2×2×2 k-mesh): 26 s on 16 vCPUs (AMD EPYC).", "Together these used 2.0 vCPU-hours."]}}